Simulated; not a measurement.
{"formula": "Ti2PtN", "space_group": "R-3m", "property": "Bader charges", "method": {"name": "r²SCAN, with Bader's analysis of the density", "program": "our DFT code", "known_error": "In our tests on over 100 crystals, our DFT code's and VASP's mean charges of an element differed by 0.01 e in the median, and by about 0.3 e at most, in perchlorates, where our DFT code's match a calculation with all the electrons."}, "notes": ["A Bader charge is not an oxidation state: in a salt it's usually smaller, and in an alloy it also counts how the atoms share the space.", "Our own script averages the atoms' charges, and gives any maximum of the density on a bond between two like atoms of a non-metal or metalloid to those atoms.", "Electrons between the atoms, as in an electride, count as an atom's unless the density has a maximum there.", "The values leave out spin–orbit coupling."], "structure": {"cell": {"a": 2.955, "c": 20.099}, "sites": [["Ti", "6c", 0, 0, 0.2249], ["Pt", "3a", 0, 0, 0], ["N", "3b", 0, 0, 0.5]], "relaxed_in": "r²SCAN", "starting_structure": "a calculated one from the Alexandria database"}, "values": {"mean_charges_e": {"Ti": 1.58, "Pt": -1.29, "N": -1.87}, "mean_basin_volumes_Å3": {"Ti": 8.9, "Pt": 21.9, "N": 10.9}}, "ground_state": {"method": "r²SCAN", "program": "our DFT code", "energy_above_hull_meV_per_atom": 78, "magnetic_order": "none"}, "notes_on_the_results": {"notes": ["The remaining notes are on the crystal's structure and ground state.", "Another structure of this formula, one from Alexandria in space group Cmcm, lies 57 meV per atom below the crystal."]}, "run_times": {"this_property": ["Our DFT code, r²SCAN single point with Bader charges (4 atoms, 5,324 k-points): 29 s on 4 vCPUs (Intel Xeon)."]}}